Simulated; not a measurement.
{"formula": "CrV3O9", "space_group": "C2/c", "property": "surface energy and band edges", "of": {"face": "(1 0 -1)", "terminations": ["O, with O at 1.08 Å beneath it as cut", "O, with O at 0.68 Å beneath it as cut"]}, "method": {"name": "r²SCAN+U (U = 1 eV on Cr and 1 eV on V) on a slab, with HSE06 for the band edges that are marked so", "program": "dft", "known_error": "Magnets with a gap are untested, and on ten faces of other crystals ionisation energies were on average 0.8 eV too low in r²SCAN and 0.4 eV off in HSE06, and up to 1.7 and 1.1 too low. No slab in those tests had a U."}, "notes": ["The slab was started in the crystal's magnetic order, and no other was tried at the face.", "The band edges are the crystal's own, and leave out the face's states in the gap, which either side may hold.", "The moments are sizes, for each element's outermost atoms, however deep those lie. Each is within a sphere whose radius is about 0.4 of its atom's shortest bond, so a change in that bond at the face changes the value by that alone.", "The cut isn't flat, but goes round some atoms.", "The cut breaks 5.0 Cr–O (1.97 Å) and 2.5 V–O (1.77 Å) bonds per nm², for the two new faces together.", "The slab's two sides differ, so its energy and stress are their means, and any pair of numbers is in the order of the terminations.", "With a U, the d or f electrons at a face may have several states, and no other was sought.", "The slab is bare and stoichiometric. A learned potential (PET-OMat) chose its cut and starting positions, from which r²SCAN+U relaxed it, with its middle held. A reconstruction may have been missed.", "The remaining notes are on the crystal's structure and ground state.", "In our tests on oxides, the gap in r²SCAN with a U missed measured ones by 0.5 eV on average, and was about as often too wide as too narrow.", "r²SCAN+U can choose the wrong magnetic order, or give one to a crystal that really has none."], "caution": "Some of these results are doubtful; see the notes after them.", "structure": {"cell": {"a": 13.934, "b": 6.939, "c": 9.947, "beta": 125.88}, "sites": [["Cr", "4c", 0.25, 0.25, 0], ["V", "4e", 0, 0.4809, 0.25], ["V", "8f", 0.1233, 0.1024, 0.1819], ["O", "4a", 0, 0, 0], ["O", "8f", 0.0745, 0.3309, 0.1967], ["O", "8f", 0.1003, 0.3832, 0.9093], ["O", "8f", 0.1645, 0.0346, 0.8443], ["O", "8f", 0.2339, 0.1266, 0.1638]], "relaxed_in": "r²SCAN+U (U = 1 eV on Cr and 1 eV on V)", "starting_structure": "a calculated one from the Alexandria database", "slab": {"atoms": 130, "thickness_A": 24.6, "surface_cell": {"a": 6.94, "b": 11.43, "gamma": 90.0}}}, "values": {"mean_surface_energy_J_per_m2": 0.73, "ionisation_energy_eV": [8.87, 8.09], "electron_affinity_eV": [6.94, 6.16], "ionisation_energy_hse06_eV": [9.83, 9.07], "electron_affinity_hse06_eV": [6.69, 5.93], "filled_surface_states_above_valence_top_eV": 0.94, "mean_tensile_surface_stress_averaged_over_directions_N_per_m": -0.1, "outer_atoms_move_out_from_slab_middle_A": [{"O": -0.5}, {"O": 0.1}], "moment_within_spheres_of_topmost_atoms_μB": [{"Cr": 2.3}, {"Cr": 2.18}], "their_moment_within_spheres_in_the_crystal_μB": [{"Cr": 2.34}, {"Cr": 2.34}]}, "ground_state": {"method": "r²SCAN+U", "program": "dft", "energy_above_hull_meV_per_atom": 16, "magnetic_order": "antiferromagnetic"}, "notes_on_the_results": {"notes": ["Relaxing moves O atoms by up to 2.7 Å, so the values are of a face that has rearranged, and may no longer end as it was cut."]}, "run_times": {"this_property": ["The learned potential PET-OMat, first guess at the structure, which DFT may not use (26 atoms): 10 s on 4 vCPUs (AMD EPYC).", "The learned potential PET-OMat, screening and relaxations of candidate slabs, 4 runs: from 92 s (at most 96 atoms, 1 face) to 14 min (at most 96 atoms, 12 faces) on 16 vCPUs, summing to 26 min.", "r²SCAN+U single point, 25 runs (spin-polarised): from 19 s (26 atoms, 30 k-points) to 58 min (78 atoms, 48 k-points, cell with vacuum) on 16 vCPUs, summing to 3.9 h.", "r²SCAN+U relaxation in a fixed cell, 10 runs (spin-polarised, cell with vacuum): from 3.4 min (52 atoms, 6 k-points, 13 steps) to 15 min (78 atoms, 25 k-points, 5 steps) on 16 vCPUs (Intel Xeon), summing to 74 min.", "r²SCAN+U single point with band energies, 5 runs (spin-polarised): from 20 s (26 atoms, 3×3×3 k-mesh, bands at 1 k-point) to 19 min (78 atoms, 49 k-points, bands at 20 k-points, cell with vacuum) on 16 vCPUs (Intel Xeon), summing to 57 min.", "HSE06 single point with band energies (26 atoms, 3×3×3 k-mesh, bands at 5 k-points, spin-polarised): 2.5 min on 16 vCPUs (Intel Xeon).", "HSE06 single point, 4 runs (spin-polarised, cell with vacuum): from 3.2 min (52 atoms, 4 k-points) to 13 min (52 atoms, 9 k-points) on 16 vCPUs (Intel Xeon), summing to 30 min.", "Together these used 112 vCPU-hours.", "These runs were for 5 cuts of its faces together."]}}